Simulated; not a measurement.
{"series": "on hydroxylated α-Al₂O₃(0001), with 15.3 bridging OH per nm²: H₂O replaces one Et of grafted AlEt₃ monomer", "what_changes": "the number of ligands lost to the surface before", "about": "These values are gathered from the members' own records, and the series may have further members that aren't given here. A pair of members is compared in the methods that have both. The methods disagree on it if two put it in opposite orders, each by more than any stated margin, and it's otherwise too close to tell if one is within that margin. Signs are counted likewise. A percentage is null where the mean size is within the margin. Agreement between methods doesn't show that they're right.", "quantities": [{"quantity": "the barrier from the lowest earlier minimum on the surface to the saddle, in eV", "methods_and_checks": ["Plane-wave PAW DFT on slabs in the DFT code, with no zero-point terms. A learned potential proposed the structures, r²SCAN+rVV10 converged them, and any other method is a single point on those. This sort of step missed our check against measurements. Against 4 measured apparent activation energies, of silanes with silica's OH and of water with Al–CH₃, with zero-point terms added, r²SCAN+rVV10 was off by 0.27 eV on average (31% of their mean size), and too low in 2. On the same structures the error was 0.26 eV (30%) in HSE06-D3(BJ), 0.28 eV (33%) in rev-vdW-DF2, 0.48 eV (56%) in RPBE. Of 5 differences over 0.3 eV between those cases, r²SCAN+rVV10 had the right sign in 3, and was off by 0.45 eV (55%) on average. One reference was measured in supercritical CO₂, and one is our slope through two measured rates. No barrier of a metal precursor, or on a nitride, was checked. As a rough test of energies, one molecule's ligand exchanges in r²SCAN+rVV10 released this share of a whole cycle's measured heat, which includes the film's condensation: 72% for Al₂O₃. RPBE has no dispersion term, so can put a state that dispersion binds, as it does a large adsorbed molecule, far too high. The methods' agreement is therefore also counted without it."], "members": [{"member": "1", "r²SCAN+rVV10": 0.65, "HSE06-D3(BJ)": 0.79, "rev-vdW-DF2": 0.72, "RPBE": 1.02, "ωB97M-V": 0.77}, {"member": "2", "r²SCAN+rVV10": 1.04, "HSE06-D3(BJ)": 1.08, "rev-vdW-DF2": 1.02, "RPBE": 1.11, "ωB97M-V": 1.21}], "agreement": {"margin": 0.03, "all methods but RPBE": {"on_each_member's_sign": {"agree": 2, "disagree": 0}, "on_each_pair's_order": {"agree": 1, "disagree": 0}}, "all methods": {"on_each_member's_sign": {"agree": 2, "disagree": 0}, "on_each_pair's_order": {"agree": 1, "disagree": 0}}, "HSE06-D3(BJ) against r²SCAN+rVV10": {"on_each_member's_sign": {"agree": 2, "disagree": 0}, "on_each_pair's_order": {"agree": 1, "disagree": 0}, "mean_difference": 0.09, "mean_absolute_difference_as_percent_of_the_mean_size": 10.7, "mean_absolute_difference_in_changes_between_members_as_percent_of_their_mean_size": 25.6}, "rev-vdW-DF2 against r²SCAN+rVV10": {"on_each_member's_sign": {"agree": 2, "disagree": 0}, "on_each_pair's_order": {"agree": 1, "disagree": 0}, "mean_difference": 0.025, "mean_absolute_difference_as_percent_of_the_mean_size": 5.3, "mean_absolute_difference_in_changes_between_members_as_percent_of_their_mean_size": 23.1}, "ωB97M-V against r²SCAN+rVV10": {"on_each_member's_sign": {"agree": 2, "disagree": 0}, "on_each_pair's_order": {"agree": 1, "disagree": 0}, "mean_difference": 0.145, "mean_absolute_difference_as_percent_of_the_mean_size": 17.2, "mean_absolute_difference_in_changes_between_members_as_percent_of_their_mean_size": 12.8}, "RPBE against r²SCAN+rVV10": {"on_each_member's_sign": {"agree": 2, "disagree": 0}, "on_each_pair's_order": {"agree": 1, "disagree": 0}, "mean_difference": 0.22, "mean_absolute_difference_as_percent_of_the_mean_size": 26.0, "mean_absolute_difference_in_changes_between_members_as_percent_of_their_mean_size": 76.9}}}, {"quantity": "the largest rise on the whole way from the reactants to the products, any desorption included, in eV", "methods_and_checks": ["Plane-wave PAW DFT on slabs in the DFT code, with no zero-point terms. A learned potential proposed the structures, r²SCAN+rVV10 converged them, and any other method is a single point on those. This sort of step missed our check against measurements. Against 4 measured apparent activation energies, of silanes with silica's OH and of water with Al–CH₃, with zero-point terms added, r²SCAN+rVV10 was off by 0.27 eV on average (31% of their mean size), and too low in 2. On the same structures the error was 0.26 eV (30%) in HSE06-D3(BJ), 0.28 eV (33%) in rev-vdW-DF2, 0.48 eV (56%) in RPBE. Of 5 differences over 0.3 eV between those cases, r²SCAN+rVV10 had the right sign in 3, and was off by 0.45 eV (55%) on average. One reference was measured in supercritical CO₂, and one is our slope through two measured rates. No barrier of a metal precursor, or on a nitride, was checked. As a rough test of energies, one molecule's ligand exchanges in r²SCAN+rVV10 released this share of a whole cycle's measured heat, which includes the film's condensation: 72% for Al₂O₃. RPBE has no dispersion term, so can put a state that dispersion binds, as it does a large adsorbed molecule, far too high. The methods' agreement is therefore also counted without it."], "members": [{"member": "1", "r²SCAN+rVV10": 0.65, "HSE06-D3(BJ)": 0.79, "rev-vdW-DF2": 0.72, "RPBE": 1.02, "ωB97M-V": 0.77}, {"member": "2", "r²SCAN+rVV10": 1.04, "HSE06-D3(BJ)": 1.08, "rev-vdW-DF2": 1.02, "RPBE": 1.11, "ωB97M-V": 1.21}], "agreement": {"margin": 0.03, "all methods but RPBE": {"on_each_member's_sign": {"agree": 2, "disagree": 0}, "on_each_pair's_order": {"agree": 1, "disagree": 0}}, "all methods": {"on_each_member's_sign": {"agree": 2, "disagree": 0}, "on_each_pair's_order": {"agree": 1, "disagree": 0}}, "HSE06-D3(BJ) against r²SCAN+rVV10": {"on_each_member's_sign": {"agree": 2, "disagree": 0}, "on_each_pair's_order": {"agree": 1, "disagree": 0}, "mean_difference": 0.09, "mean_absolute_difference_as_percent_of_the_mean_size": 10.7, "mean_absolute_difference_in_changes_between_members_as_percent_of_their_mean_size": 25.6}, "rev-vdW-DF2 against r²SCAN+rVV10": {"on_each_member's_sign": {"agree": 2, "disagree": 0}, "on_each_pair's_order": {"agree": 1, "disagree": 0}, "mean_difference": 0.025, "mean_absolute_difference_as_percent_of_the_mean_size": 5.3, "mean_absolute_difference_in_changes_between_members_as_percent_of_their_mean_size": 23.1}, "ωB97M-V against r²SCAN+rVV10": {"on_each_member's_sign": {"agree": 2, "disagree": 0}, "on_each_pair's_order": {"agree": 1, "disagree": 0}, "mean_difference": 0.145, "mean_absolute_difference_as_percent_of_the_mean_size": 17.2, "mean_absolute_difference_in_changes_between_members_as_percent_of_their_mean_size": 12.8}, "RPBE against r²SCAN+rVV10": {"on_each_member's_sign": {"agree": 2, "disagree": 0}, "on_each_pair's_order": {"agree": 1, "disagree": 0}, "mean_difference": 0.22, "mean_absolute_difference_as_percent_of_the_mean_size": 26.0, "mean_absolute_difference_in_changes_between_members_as_percent_of_their_mean_size": 76.9}}}, {"quantity": "the saddle's energy from the gas, in eV", "methods_and_checks": ["Plane-wave PAW DFT on slabs in the DFT code, with no zero-point terms. A learned potential proposed the structures, r²SCAN+rVV10 converged them, and any other method is a single point on those. This sort of step missed our check against measurements. Against 4 measured apparent activation energies, of silanes with silica's OH and of water with Al–CH₃, with zero-point terms added, r²SCAN+rVV10 was off by 0.27 eV on average (31% of their mean size), and too low in 2. On the same structures the error was 0.26 eV (30%) in HSE06-D3(BJ), 0.28 eV (33%) in rev-vdW-DF2, 0.48 eV (56%) in RPBE. Of 5 differences over 0.3 eV between those cases, r²SCAN+rVV10 had the right sign in 3, and was off by 0.45 eV (55%) on average. One reference was measured in supercritical CO₂, and one is our slope through two measured rates. No barrier of a metal precursor, or on a nitride, was checked. As a rough test of energies, one molecule's ligand exchanges in r²SCAN+rVV10 released this share of a whole cycle's measured heat, which includes the film's condensation: 72% for Al₂O₃. RPBE has no dispersion term, so can put a state that dispersion binds, as it does a large adsorbed molecule, far too high. The methods' agreement is therefore also counted without it."], "members": [{"member": "1", "r²SCAN+rVV10": -0.05, "HSE06-D3(BJ)": 0.13, "rev-vdW-DF2": 0.07, "RPBE": 0.75, "ωB97M-V": 0.13}, {"member": "2", "r²SCAN+rVV10": 0.37, "HSE06-D3(BJ)": 0.45, "rev-vdW-DF2": 0.4, "RPBE": 0.84, "ωB97M-V": 0.59}], "agreement": {"margin": 0.03, "all methods but RPBE": {"on_each_member's_sign": {"agree": 1, "disagree": 1}, "on_each_pair's_order": {"agree": 1, "disagree": 0}}, "all methods": {"on_each_member's_sign": {"agree": 1, "disagree": 1}, "on_each_pair's_order": {"agree": 1, "disagree": 0}}, "HSE06-D3(BJ) against r²SCAN+rVV10": {"on_each_member's_sign": {"agree": 1, "disagree": 1}, "on_each_pair's_order": {"agree": 1, "disagree": 0}, "mean_difference": 0.13, "mean_absolute_difference_as_percent_of_the_mean_size": 61.9, "mean_absolute_difference_in_changes_between_members_as_percent_of_their_mean_size": 23.8}, "rev-vdW-DF2 against r²SCAN+rVV10": {"on_each_member's_sign": {"agree": 1, "disagree": 1}, "on_each_pair's_order": {"agree": 1, "disagree": 0}, "mean_difference": 0.075, "mean_absolute_difference_as_percent_of_the_mean_size": 35.7, "mean_absolute_difference_in_changes_between_members_as_percent_of_their_mean_size": 21.4}, "ωB97M-V against r²SCAN+rVV10": {"on_each_member's_sign": {"agree": 1, "disagree": 1}, "on_each_pair's_order": {"agree": 1, "disagree": 0}, "mean_difference": 0.2, "mean_absolute_difference_as_percent_of_the_mean_size": 95.2, "mean_absolute_difference_in_changes_between_members_as_percent_of_their_mean_size": 9.5}, "RPBE against r²SCAN+rVV10": {"on_each_member's_sign": {"agree": 1, "disagree": 1}, "on_each_pair's_order": {"agree": 1, "disagree": 0}, "mean_difference": 0.635, "mean_absolute_difference_as_percent_of_the_mean_size": 302.4, "mean_absolute_difference_in_changes_between_members_as_percent_of_their_mean_size": 78.6}}}, {"quantity": "the adsorption energy, in eV", "methods_and_checks": ["Plane-wave PAW DFT on slabs in the DFT code, with no zero-point terms. A learned potential proposed the structures, r²SCAN+rVV10 converged them, and any other method is a single point on those. This sort of step missed our check against measurements. Against 4 measured apparent activation energies, of silanes with silica's OH and of water with Al–CH₃, with zero-point terms added, r²SCAN+rVV10 was off by 0.27 eV on average (31% of their mean size), and too low in 2. On the same structures the error was 0.26 eV (30%) in HSE06-D3(BJ), 0.28 eV (33%) in rev-vdW-DF2, 0.48 eV (56%) in RPBE. Of 5 differences over 0.3 eV between those cases, r²SCAN+rVV10 had the right sign in 3, and was off by 0.45 eV (55%) on average. One reference was measured in supercritical CO₂, and one is our slope through two measured rates. No barrier of a metal precursor, or on a nitride, was checked. As a rough test of energies, one molecule's ligand exchanges in r²SCAN+rVV10 released this share of a whole cycle's measured heat, which includes the film's condensation: 72% for Al₂O₃. RPBE has no dispersion term, so can put a state that dispersion binds, as it does a large adsorbed molecule, far too high. The methods' agreement is therefore also counted without it."], "members": [{"member": "1", "r²SCAN+rVV10": -0.7, "HSE06-D3(BJ)": -0.66, "rev-vdW-DF2": -0.66, "RPBE": -0.28, "ωB97M-V": -0.65}, {"member": "2", "r²SCAN+rVV10": -0.67, "HSE06-D3(BJ)": -0.63, "rev-vdW-DF2": -0.62, "RPBE": -0.26, "ωB97M-V": -0.61}], "agreement": {"margin": 0.03, "all methods but RPBE": {"on_each_member's_sign": {"agree": 2, "disagree": 0}, "on_each_pair's_order": {"agree": 0, "disagree": 0, "too_close_to_tell": 1}}, "all methods": {"on_each_member's_sign": {"agree": 2, "disagree": 0}, "on_each_pair's_order": {"agree": 0, "disagree": 0, "too_close_to_tell": 1}}, "HSE06-D3(BJ) against r²SCAN+rVV10": {"on_each_member's_sign": {"agree": 2, "disagree": 0}, "on_each_pair's_order": {"agree": 0, "disagree": 0, "too_close_to_tell": 1}, "mean_difference": 0.04, "mean_absolute_difference_as_percent_of_the_mean_size": 5.8, "mean_absolute_difference_in_changes_between_members_as_percent_of_their_mean_size": null}, "rev-vdW-DF2 against r²SCAN+rVV10": {"on_each_member's_sign": {"agree": 2, "disagree": 0}, "on_each_pair's_order": {"agree": 0, "disagree": 0, "too_close_to_tell": 1}, "mean_difference": 0.045, "mean_absolute_difference_as_percent_of_the_mean_size": 6.6, "mean_absolute_difference_in_changes_between_members_as_percent_of_their_mean_size": null}, "ωB97M-V against r²SCAN+rVV10": {"on_each_member's_sign": {"agree": 2, "disagree": 0}, "on_each_pair's_order": {"agree": 0, "disagree": 0, "too_close_to_tell": 1}, "mean_difference": 0.055, "mean_absolute_difference_as_percent_of_the_mean_size": 8.0, "mean_absolute_difference_in_changes_between_members_as_percent_of_their_mean_size": null}, "RPBE against r²SCAN+rVV10": {"on_each_member's_sign": {"agree": 2, "disagree": 0}, "on_each_pair's_order": {"agree": 0, "disagree": 0, "too_close_to_tell": 1}, "mean_difference": 0.415, "mean_absolute_difference_as_percent_of_the_mean_size": 60.6, "mean_absolute_difference_in_changes_between_members_as_percent_of_their_mean_size": null}}}, {"quantity": "the reaction energy, in eV", "methods_and_checks": ["Plane-wave PAW DFT on slabs in the DFT code, with no zero-point terms. A learned potential proposed the structures, r²SCAN+rVV10 converged them, and any other method is a single point on those. This sort of step missed our check against measurements. Against 4 measured apparent activation energies, of silanes with silica's OH and of water with Al–CH₃, with zero-point terms added, r²SCAN+rVV10 was off by 0.27 eV on average (31% of their mean size), and too low in 2. On the same structures the error was 0.26 eV (30%) in HSE06-D3(BJ), 0.28 eV (33%) in rev-vdW-DF2, 0.48 eV (56%) in RPBE. Of 5 differences over 0.3 eV between those cases, r²SCAN+rVV10 had the right sign in 3, and was off by 0.45 eV (55%) on average. One reference was measured in supercritical CO₂, and one is our slope through two measured rates. No barrier of a metal precursor, or on a nitride, was checked. As a rough test of energies, one molecule's ligand exchanges in r²SCAN+rVV10 released this share of a whole cycle's measured heat, which includes the film's condensation: 72% for Al₂O₃. RPBE has no dispersion term, so can put a state that dispersion binds, as it does a large adsorbed molecule, far too high. The methods' agreement is therefore also counted without it."], "members": [{"member": "1", "r²SCAN+rVV10": -1.81, "HSE06-D3(BJ)": -1.67, "rev-vdW-DF2": -1.73, "RPBE": -1.89, "ωB97M-V": -1.74}, {"member": "2", "r²SCAN+rVV10": -1.58, "HSE06-D3(BJ)": -1.45, "rev-vdW-DF2": -1.5, "RPBE": -1.63, "ωB97M-V": -1.52}], "agreement": {"margin": 0.03, "all methods but RPBE": {"on_each_member's_sign": {"agree": 2, "disagree": 0}, "on_each_pair's_order": {"agree": 1, "disagree": 0}}, "all methods": {"on_each_member's_sign": {"agree": 2, "disagree": 0}, "on_each_pair's_order": {"agree": 1, "disagree": 0}}, "HSE06-D3(BJ) against r²SCAN+rVV10": {"on_each_member's_sign": {"agree": 2, "disagree": 0}, "on_each_pair's_order": {"agree": 1, "disagree": 0}, "mean_difference": 0.135, "mean_absolute_difference_as_percent_of_the_mean_size": 8.0, "mean_absolute_difference_in_changes_between_members_as_percent_of_their_mean_size": 4.3}, "rev-vdW-DF2 against r²SCAN+rVV10": {"on_each_member's_sign": {"agree": 2, "disagree": 0}, "on_each_pair's_order": {"agree": 1, "disagree": 0}, "mean_difference": 0.08, "mean_absolute_difference_as_percent_of_the_mean_size": 4.7, "mean_absolute_difference_in_changes_between_members_as_percent_of_their_mean_size": 0.0}, "ωB97M-V against r²SCAN+rVV10": {"on_each_member's_sign": {"agree": 2, "disagree": 0}, "on_each_pair's_order": {"agree": 1, "disagree": 0}, "mean_difference": 0.065, "mean_absolute_difference_as_percent_of_the_mean_size": 3.8, "mean_absolute_difference_in_changes_between_members_as_percent_of_their_mean_size": 4.3}, "RPBE against r²SCAN+rVV10": {"on_each_member's_sign": {"agree": 2, "disagree": 0}, "on_each_pair's_order": {"agree": 1, "disagree": 0}, "mean_difference": -0.065, "mean_absolute_difference_as_percent_of_the_mean_size": 3.8, "mean_absolute_difference_in_changes_between_members_as_percent_of_their_mean_size": 13.0}}}]}